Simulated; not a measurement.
{"formula": "TbNi(SO4)(OH)3", "space_group": "P2_12_12_1", "property": "orbital make-up of the electronic states", "method": {"name": "r²SCAN+U (U = 2.4 eV on Ni), with Löwdin's projections of the states", "program": "our DFT code", "known_error": "In our tests on eleven compounds of Cr to Ni, VASP's U, which acts on other orbitals than our DFT code's, gave the d states 1 to 9 points more of the valence edge, in one made the lowest empty state another band's, and moved the d states' centre up by up to 0.4 eV and the anion's p down by up to 0.6 in the five where those were compared, while another choice of orbitals often changes a share by 10 to 60% of itself."}, "notes": ["Our DFT code projects the states on free atoms' orbitals, made orthogonal by Löwdin's method, and our own script averages over energy, so counts and shares are approximate.", "A shell's centre is the mean energy of the middle 80% of its filled states, over all its element's atoms, and its marks are the means around their 10% and 90% points. Its count includes its share of the bonds, so a formally empty shell has one too.", "What a shell has below the lowest energy that is counted, as in the 2s bands of N, O and F, is left out, so its count can be short.", "Energies are from the valence-band top, and states are counted down to −12 eV. A shell may have gaps between its marks, so its centre is a mean and needn't be a level. Weight in a distant band can pull a mark far out, and the centre too.", "The U lowers the filled states of the shell that it acts on and raises the empty ones, so these figures depend on its size.", "The shares of the highest filled and the lowest empty state are means over any states that are degenerate with them. Those within 0.3 eV can differ, since a flatter band nearby can outweigh that state.", "The rest of the states lies in shells that aren't named, such as most elements' outer s, or in no orbital, as between the atoms. Most metals' empty p shells aren't projected on, so their neighbours' counts and shares take in part of that weight.", "The d shell of Tb is wide enough to take in part of the neighbours' states, so its weight in the filled states can be too high.", "The remaining notes are on the crystal's structure and ground state.", "A real form can lie above another if it is made at high pressure or temperature. DFT can also misrank two forms, as r²SCAN puts rutile above anatase, and hcp Co above bcc.", "Tb is calculated as trivalent, with its 4f electrons held in the core, so their moment and levels are left out. Its PAW file is pslibrary's, regenerated with an added f projector that was set by agreement with VASP.", "Tb's filled 4f level can really lie above the anions' bands, and narrow the gap greatly.", "In our tests on oxides of divalent Mn or Ni, the gap in r²SCAN with a U was mostly too narrow, by up to 1.8 eV.", "r²SCAN+U can choose the wrong magnetic order, or give one to a crystal that really has none."], "caution": "The crystal's structure or ground state is in some doubt; see the notes after the results.", "values": {"filled_shells": {"Tb 5d": {"electrons_per_atom": 1.1, "centre_eV": -4.33, "lower_mark_eV": -7.7, "upper_mark_eV": -1.7}, "Ni 3d": {"electrons_per_atom": 8.2, "centre_eV": -2.45, "lower_mark_eV": -5.1, "upper_mark_eV": -0.9}, "H 1s": {"electrons_per_atom": 0.3, "centre_eV": -6.08, "lower_mark_eV": -7.1, "upper_mark_eV": -4.0}, "S 3p": {"electrons_per_atom": 1.2, "centre_eV": -7.14, "lower_mark_eV": -7.8, "upper_mark_eV": -4.4}, "O 2p": {"electrons_per_atom": 5.0, "centre_eV": -3.66, "lower_mark_eV": -7.2, "upper_mark_eV": -1.3}}, "shares_within_0.3_eV_of_the_valence_band_top_percent": {"O 2p": 66, "Ni 3d": 29, "Tb 5d": 2, "the rest": 3}, "shares_within_0.3_eV_of_the_conduction_band_bottom_percent": {"Ni 3d": 86, "O 2p": 7, "Tb 5d": 1, "S 3p": 1, "the rest": 4}, "shares_of_the_highest_filled_state_percent": {"O 2p": 67, "Ni 3d": 28, "Tb 5d": 3, "the rest": 2}, "shares_of_the_lowest_empty_state_percent": {"Ni 3d": 85, "O 2p": 5, "Tb 5d": 3, "S 3p": 1, "the rest": 6}, "other_spins_edge_below_the_valence_band_top_eV": 0.75, "other_spins_edge_above_the_conduction_band_bottom_eV": 0.6, "top_and_bottom_have_opposite_spins": true}, "structure": {"cell": {"a": 6.19, "b": 6.52, "c": 13.316}, "sites": [["Tb", "4a", 0.2249, 0.1868, 0.4231], ["Ni", "4a", 0.0352, 0.2573, 0.9951], ["H", "4a", 0.0507, 0.0393, 0.6192], ["H", "4a", 0.0869, 0.9612, 0.1013], ["H", "4a", 0.1989, 0.7511, 0.3481], ["S", "4a", 0.2201, 0.525, 0.6823], ["O", "4a", -0.002, 0.9389, 0.8059], ["O", "4a", 0.0068, 0.562, 0.9474], ["O", "4a", 0.0244, 0.9541, 0.035], ["O", "4a", 0.1327, 0.6353, 0.1449], ["O", "4a", 0.1984, 0.3971, 0.2785], ["O", "4a", 0.2067, 0.8271, 0.4099], ["O", "4a", 0.2166, 0.6986, 0.6077]], "relaxed_in": "r²SCAN+U (U = 2.4 eV on Ni)", "starting_structure": "a measured one from the Crystallography Open Database"}, "ground_state": {"method": "r²SCAN+U", "program": "our DFT code", "energy_above_hull_meV_per_atom": 8, "magnetic_order_without_4f_moments": "ferromagnetic", "kind_of_order_is_decided_in_this_method": false}, "notes_on_the_results": {"notes": ["The remaining notes are on the crystal's structure and ground state.", "The crystal lies 8 meV per atom above another structure of this formula, a measured one (COD 1508439) in space group Pnma.", "The magnetic order is undecided, since the lowest states are too close to rank with confidence."]}, "run_times": {"this_property": ["Our DFT code, r²SCAN+U single point with density of states (52 atoms, 48 k-points, 405-point k-mesh for the density of states, spin-polarised): 7.8 min on 16 vCPUs (AMD EPYC)."]}}